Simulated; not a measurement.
{"formula": "CH4BaN6O4", "space_group": "P-1", "property": "effective masses", "method": {"name": "r²SCAN+rVV10 without spin–orbit coupling or phonons, as the bare bands' conductivity masses, averaged over each edge's carriers at 300 K", "program": "The DFT code and BoltzTraP2 26.3.1"}, "notes": ["A carrier's mass is the harmonic mean over directions.", "The distance to the next band is the least at one k-point, among the states within 0.1 eV of the edge.", "A density-of-states mass gives the effective density of states at 300 K, and can lie under the conductivity mass where a band isn't parabolic.", "Values are capped at 50 mₑ. A heavier mass is only rough, and the interpolation's noise can make it far too light.", "Coordinates of k are in the reciprocal axes of the conventional cell.", "The remaining notes are on the crystal's structure and ground state.", "The gap in r²SCAN+rVV10 is typically 20 to 30% too narrow, by our tests."], "caution": "Some of these results are doubtful; see the notes after them.", "values": {"electron_mass_mₑ": 11, "electron_masses_by_direction_mₑ": {"at 14° from [011]": 5.5, "at 14° from [110]": 17, "at 15° from [101]": 44}, "electron_density_of_states_mass_mₑ": 10, "effective_density_of_conduction_states_at_300_K_per_cm3": 8.1e+20, "conduction_bottom_at": "zone-boundary point k = (0.5, 0, 0)", "distance_to_the_next_conduction_band_eV": 0.03, "hole_mass_mₑ": 16, "hole_masses_by_direction_mₑ": {"along a": 5.4, "at 17° from [111]": "over 50", "at 11° from [01−1]": "over 50"}, "hole_density_of_states_mass_mₑ": 16, "effective_density_of_valence_states_at_300_K_per_cm3": 1.6e+21, "valence_top_at": "zone-boundary point k = (0.5, 0, 0)", "distance_to_the_next_valence_band_eV": 0.06}, "structure": {"cell": {"a": 6.569, "b": 7.137, "c": 8.177, "alpha": 103.29, "beta": 98.14, "gamma": 113.06}, "sites": [["Ba", "2i", 0.1592, 0.1315, 0.2986], ["C", "2i", 0.2481, 0.4778, 0.9305], ["O", "2i", 0.2148, 0.9307, 0.5551], ["O", "2i", 0.2217, 0.9846, 0.961], ["O", "2i", 0.2279, 0.5694, 0.3581], ["O", "2i", 0.3466, 0.801, 0.2169], ["N", "2i", 0.1771, 0.3079, 0.7876], ["N", "2i", 0.2003, 0.4431, 0.0825], ["N", "2i", 0.2606, 0.3893, 0.6667], ["N", "2i", 0.2606, 0.6088, 0.2173], ["N", "2i", 0.3699, 0.6597, 0.898], ["N", "2i", 0.3754, 0.5979, 0.7318], ["H", "2i", 0.2256, 0.7995, 0.496], ["H", "2i", 0.2668, 0.8683, 0.9566], ["H", "2i", 0.3611, 0.0222, 0.6411], ["H", "2i", 0.3674, 0.1109, 0.9795]], "relaxed_in": "r²SCAN+rVV10", "starting_structure": "a calculated one from the Materials Cloud three-dimensional crystals database, as copied in the data set Massive Atomic Diversity"}, "ground_state": {"method": "r²SCAN+rVV10", "program": "dft", "energy_above_hull_meV_per_atom": 362, "magnetic_order": "none"}, "notes_on_the_results": {"notes": ["Holes, whose edge lies at the zone-boundary point k = (0.5, 0, 0): 5.43 mₑ along a, 190 at 17° from [111] and 280 at 11° from [01−1], with a harmonic mean of 15.5. Their density-of-states mass, with all bands and valleys, is 16.1 mₑ. At the edge's own wavevector, the next band lies 0.23 eV lower. Among the states within 0.1 eV of the edge, that vertical distance falls to about 0.06 eV."], "on_the_method": {"known_error": "We have no test on bands as narrow as its electrons' and holes', whose masses depend strongly on the functional, and whose real carriers often hop as small polarons."}}, "run_times": {"this_property": ["r²SCAN+rVV10 single point with band energies, 4 runs (32 atoms, 36 k-points): from 15 s (bands at 98 k-points) to 23 s (bands at 320 k-points) on 16 vCPUs (AMD EPYC), summing to 79 s.", "BoltzTraP2, band interpolation and Boltzmann transport (32 atoms, 4 bands, 359 irreducible k-points): 4 s on 4 vCPUs (AMD EPYC).", "Together these used 21 vCPU-minutes."]}}